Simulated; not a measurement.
{"formula": "CaCoGe2", "space_group": "Cmcm", "property": "electric field gradients and quadrupole couplings", "method": {"name": "r²SCAN", "program": "dft", "known_error": "In our tests on 74 crystals, 83 quadrupole couplings of various elements lay typically 10% from the measured ones, and within 25% four times in five, though small ones can be far off."}, "notes": ["The gradients are for atoms at rest. Vzz is the tensor's principal value of largest size. A coupling is the size of eQVzz/h, for the isotope's tabulated quadrupole moment Q (Stone, IAEA, INDC(NDS)-0833, 2021).", "The remaining notes are on the crystal's structure and ground state.", "r²SCAN puts the magnetic metals Cr, Fe and Co too low in energy beside many of their compounds, so one that has been made can seem unstable, most of all where that element is among its competing phases."], "caution": "Some of these results are doubtful; see the notes after them.", "values": {"sites": {"Ca": {"Vzz_1e21_V_per_m2": -2.02, "asymmetry": 0.81, "isotope": "43Ca", "quadrupole_coupling_size_MHz": 1.99, "highest_NQR_line_MHz": 0.396}, "Co": {"Vzz_1e21_V_per_m2": -3.04, "asymmetry": 0.19, "Vzz_axis": "along a", "isotope": "59Co", "quadrupole_coupling_size_MHz": 30.8, "highest_NQR_line_MHz": 6.58}, "Ge": {"Vzz_1e21_V_per_m2": 9.25, "asymmetry": 0.42, "isotope": "73Ge", "quadrupole_coupling_size_MHz": 43.8, "highest_NQR_line_MHz": 7.2}}}, "structure": {"cell": {"a": 3.893, "b": 10.792, "c": 6.68}, "sites": [["Ca", "4c", 0, 0.0592, 0.25], ["Co", "4c", 0, 0.7867, 0.25], ["Ge", "8f", 0, 0.3381, 0.0524]], "relaxed_in": "r²SCAN", "starting_structure": "a guess, made by putting other elements into a known structure and scaling its cell"}, "ground_state": {"method": "r²SCAN", "program": "dft", "energy_above_hull_meV_per_atom": 73, "magnetic_order": "none"}, "notes_on_the_results": {"notes": ["By Löwdin's projections, Co's d orbitals hold 8.04 electrons, and dxy + dx²−y² − (dxz + dyz)/2 − dz² is −0.03, with z along the axis of Vzz. These counts move charge from anions to cations, so they compare only between sites with like neighbours, and to about 0.03 electron. A positive imbalance makes Vzz more positive, but uneven p orbitals, which aren't counted, often outweigh it.", "At Ca and Ge, a coarser mesh of k-points may change the gradient by up to a quarter, or by 0.04 × 10²¹ V/m² where it is small.", "Where the asymmetry is near 1, Vzz's sign and axis say little.", "The remaining notes are on the crystal's structure and ground state.", "Another structure of this formula, one built by analogy with a form of CaNiGe₂, in space group Cmcm too but with its atoms arranged differently, lies 29 meV per atom below the crystal."]}, "run_times": {"this_property": ["r²SCAN single point with electric field gradients, 2 runs (8 atoms): 13 s (1,344 k-points) and 15 s (2,916 k-points) on 16 vCPUs (AMD EPYC).", "r²SCAN single point (8 atoms, 750 k-points): 40 s on 4 vCPUs (AMD EPYC).", "Together these used 10 vCPU-minutes."]}}